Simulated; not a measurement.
{"material": "amorphous SiO₂/largely crystalline HfO₂ with an oxide layer of 50% Ta and 50% Zr, at 10.9×10¹⁴ cations/cm²", "family": "thinner and thicker dipole layers between amorphous silica and largely crystalline hafnia", "design": {"dopant": "Ta", "codopant": "Zr", "share": 50, "cations": 12}, "added_cations_1e14_per_cm2": {"Ta": 5.44, "Zr": 5.44}, "method": "Learned potentials made this structure. NEP89 quenched the two films, and PET-MAD relaxed them, and then, with every mass set to 25 u, melted the middle of the stack at 5000 K, held it at 3200 K for 4.5 ps, cooled it to 1400 K in 9 ps and then to 100 K, and relaxed it. r²SCAN at 500 eV (PAW, Γ point, dipole correction) then relaxed it for up to 12 steps, towards 0.12 eV/Å. Atoms tagged 0 stayed where the potentials put them, and those tagged 2 moved as one body. The undoped stacks' and crystalline oxides' values were calculated beforehand in the DFT code, with the same PAW files. A threshold shift is the vacuum step of a blank, which is the same stack with a layer of HfO₂, less this stack's. The blank's layer has as many cations as this one. What HSE06 adds to the blank is taken from a blank with eight. No cell was tested for whether bonds still join the silica to the hafnia.", "check_against_measurements": "At this dose the method failed its check. With La, Al and Y, mean shifts from the blank were 0.37 V off, where predicting no shift gives 0.29, though the three came out in the measured order. From the stack with no layer, which wasn't the check's zero, they were 0.20 V off. The measured values were interpolated or scaled from other doses, and the other elements and quantities are unchecked at this one. Measured with Ta alone, in other stacks: about +0.1 V from a cap of unknown dose (Sato et al., VLSI Symposium 2008). No measured shift was compared for Zr.", "limits": "There is no silicon channel, gate metal or fixed charge, and the layer was put at the interface by hand. The potentials have no explicit long-range electrostatics. PET-MAD's energies favour large dipoles more than r²SCAN's do, so it probably exaggerates differences between layers. The slab's free faces can set its gap. The melt's height is fixed by an assumed volume for each oxide, which the added thickness mostly repeats.", "note": "This is one small glass. Its step scatters from glass to glass by 0.6 to 1.2 V, depending on the layer, so only the mean of many is a prediction. A state's shares are as the DFT code divides it among the atoms, and another division would give other shares.", "zero_of_the_shifts": "The blank only adds HfO₂ to HfO₂, which should shift nothing, yet its vacuum step lies 0.41 ± 0.05 V from that of the stack with no layer, for an unknown cause. So the zero of these shifts is unsure by about that much, and those from the blank were mostly more negative than the measured ones. This layer's mean shift is negative from the blank and positive from the stack with no layer, so the calculation doesn't show which way it moves a threshold.", "threshold_shift_of_all_cells_V": {"mean": -0.177, "standard_error": 0.065, "cells": 128, "mean_from_the_stack_with_no_layer": 0.232}, "r2SCAN": {"vacuum_step_hafnia_less_silica_eV": -1.234, "slab_gap_eV": 3.899, "highest_filled_state_shares": {"Si": 0.0, "O": 0.95, "Hf": 0.04, "Ta": 0.0, "Zr": 0.0}, "lowest_empty_state_shares": {"Si": 0.0, "O": 0.36, "Hf": 0.05, "Ta": 0.44, "Zr": 0.16}, "threshold_shift_V": -0.22, "largest_force_left_eV_per_angstrom": 0.087, "dopants": {"Ta": {"effective_coordination_number": 5.06, "oxygen_bond_angstrom": 1.938, "share_of_its_oxygens_on_Si": 0.3, "share_of_its_oxygens_on_Hf": 0.3}, "Zr": {"effective_coordination_number": 5.3, "oxygen_bond_angstrom": 2.087, "share_of_its_oxygens_on_Si": 0.23, "share_of_its_oxygens_on_Hf": 0.31}}, "Si_O_Si_bridges": 41, "oxygens_on_one_Si": 14, "O_O_bonds": 0}, "structure_from_the_learned_potentials": {"cell_angstrom": [10.5, 10.5, 31.0], "elements": "Si O O O O Si O Si O O O O O O O O Si O O O O Si Si O Si Si Si Si O O O O O O O O O Si O O O Si Si O O O Si O Si Si Si Si O O Si O O O O O O O Si Si O O Si Si O Si O O O O O O O Hf O O O O O O Hf Hf Hf Hf Hf Hf Hf O O Hf Hf Hf Hf Hf Hf Hf Hf Hf Hf O O O O O Hf O O O Hf O O Hf O O O O O O O O O O O O O Hf O O Hf O O O O O Hf O O O O O O O O O Ta O O Zr O O Ta O Zr Zr O O Ta O O O O O O O O O O O Ta O Ta Zr O O Zr O Zr O Ta", "tags": "000001100110010111111111100010001000000110111110011101001001010011111110221112121112121112222121111112212212211121221112221222122211222211122112111111111111111111111111111111111111111", "positions_angstrom": [[9.438, 1.567, 7.403], [3.667, 6.087, 7.562], [10.252, 8.343, 5.782], [7.912, 2.169, 7.556], [0.241, 3.894, 8.684], [1.677, 6.563, 11.618], [5.368, 4.357, 14.103], [0.986, 3.529, 7.311], [6.335, 0.138, 7.317], [8.015, 6.323, 12.393], [5.134, 0.085, 11.469], [3.45, 8.221, 9.086], [4.907, 9.695, 5.426], [1.319, 2.172, 10.913], [9.073, 8.654, 8.282], [9.275, 9.879, 17.324], [4.778, 6.296, 11.16], [5.739, 2.471, 12.047], [1.242, 5.905, 10.185], [3.781, 9.254, 13.674], [1.613, 8.197, 11.848], [7.173, 7.664, 11.938], [5.543, 5.444, 15.357], [3.263, 6.287, 11.68], [10.4, 5.108, 9.707], [6.342, 1.71, 7.673], [2.511, 9.424, 8.496], [1.383, 8.343, 5.986], [0.681, 5.838, 12.718], [2.467, 2.821, 7.433], [5.47, 8.047, 7.366], [5.261, 2.635, 6.856], [9.007, 0.751, 14.438], [9.355, 0.16, 6.622], [1.267, 4.969, 6.637], [10.402, 2.577, 6.547], [9.43, 6.233, 9.022], [3.481, 10.419, 5.837], [10.253, 1.352, 8.797], [1.837, 10.393, 9.565], [5.174, 6.428, 9.594], [2.72, 5.62, 6.316], [4.964, 3.806, 12.622], [8.737, 3.34, 13.351], [6.101, 1.702, 9.333], [5.568, 7.446, 11.959], [2.784, 2.23, 11.62], [7.583, 8.795, 6.037], [6.082, 9.27, 6.502], [5.301, 1.566, 10.725], [4.358, 0.131, 12.929], [8.953, 7.684, 9.548], [2.229, 6.995, 5.552], [0.007, 0.012, 11.287], [9.071, 9.065, 6.693], [2.196, 9.582, 5.267], [3.001, 0.997, 12.682], [1.453, 8.596, 7.592], [3.56, 4.339, 5.649], [7.548, 7.896, 10.358], [3.37, 10.364, 7.478], [9.995, 8.068, 10.679], [4.518, 7.212, 8.375], [3.714, 2.834, 6.336], [8.465, 7.301, 18.159], [9.643, 4.518, 11.008], [0.171, 8.975, 11.81], [8.64, 2.315, 14.654], [5.432, 4.888, 11.542], [0.666, 0.898, 10.089], [3.795, 2.051, 10.362], [3.457, 1.497, 5.406], [0.287, 9.774, 23.706], [3.792, 2.0, 23.914], [3.879, 6.1, 20.097], [1.771, 4.248, 16.264], [2.068, 0.657, 21.74], [7.29, 0.528, 25.295], [5.583, 3.399, 22.14], [7.286, 9.774, 23.708], [3.444, 0.563, 19.502], [5.448, 0.626, 21.342], [2.114, 3.342, 22.082], [5.538, 6.935, 25.726], [7.196, 4.704, 21.64], [3.79, 0.526, 25.294], [9.022, 2.22, 20.313], [7.337, 10.108, 21.516], [2.026, 7.164, 20.264], [2.038, 8.365, 24.191], [9.039, 3.118, 24.21], [9.037, 4.492, 25.68], [2.04, 1.678, 25.73], [8.955, 7.244, 20.333], [5.539, 8.365, 24.191], [0.314, 9.979, 21.55], [2.078, 2.229, 20.34], [5.684, 2.026, 19.761], [5.508, 7.269, 20.412], [3.879, 4.653, 21.638], [3.734, 10.009, 21.576], [7.288, 5.784, 25.305], [3.788, 5.785, 25.305], [5.52, 8.64, 21.973], [9.038, 6.934, 25.726], [5.537, 9.739, 25.658], [9.302, 5.647, 14.68], [2.036, 4.492, 25.679], [5.54, 3.117, 24.211], [5.476, 8.206, 18.267], [10.025, 5.157, 17.275], [7.381, 8.78, 19.984], [0.288, 5.784, 25.304], [5.52, 5.916, 21.961], [3.786, 4.525, 23.726], [0.289, 0.528, 25.294], [7.51, 0.878, 19.875], [2.357, 9.394, 17.458], [0.357, 8.774, 19.848], [0.287, 4.526, 23.724], [5.538, 4.493, 25.679], [7.289, 4.526, 23.725], [2.018, 8.59, 21.974], [0.289, 2.003, 23.915], [9.041, 9.737, 25.659], [2.037, 6.934, 25.724], [7.184, 6.179, 20.122], [3.789, 7.248, 23.909], [0.288, 7.248, 23.907], [9.039, 8.364, 24.191], [8.961, 5.875, 21.86], [8.965, 3.372, 22.046], [2.04, 3.117, 24.211], [9.04, 1.677, 25.732], [7.288, 7.248, 23.908], [7.29, 2.002, 23.916], [9.313, 2.673, 18.327], [6.903, 10.139, 16.094], [0.249, 4.807, 21.659], [5.541, 1.677, 25.733], [2.04, 9.739, 25.659], [5.145, 2.745, 17.814], [9.079, 8.607, 21.947], [3.784, 9.773, 23.706], [6.997, 5.392, 16.123], [0.192, 6.216, 20.123], [0.343, 3.36, 20.292], [7.271, 8.802, 13.1], [3.488, 3.416, 17.0], [4.394, 9.693, 16.22], [10.297, 7.554, 16.137], [6.062, 8.845, 14.706], [3.738, 2.072, 15.781], [3.333, 3.52, 12.471], [2.699, 9.128, 15.332], [9.814, 2.946, 15.59], [1.297, 6.23, 16.632], [9.488, 9.407, 15.026], [9.976, 8.784, 13.237], [0.36, 0.852, 19.829], [0.202, 3.089, 17.207], [5.368, 6.986, 14.897], [0.861, 1.321, 17.107], [2.029, 6.788, 18.27], [7.2, 2.39, 15.423], [7.823, 8.024, 15.746], [9.127, 0.654, 21.762], [2.156, 3.064, 18.372], [3.948, 3.117, 20.259], [7.2, 3.352, 20.075], [5.438, 0.481, 14.106], [2.487, 7.348, 15.354], [9.368, 5.09, 12.848], [4.367, 5.014, 16.414], [8.702, 6.289, 16.389], [0.536, 10.177, 18.148], [5.663, 0.354, 18.184], [1.032, 9.868, 15.184], [7.446, 9.054, 17.839], [3.713, 8.647, 19.991], [5.708, 1.319, 16.108], [2.051, 5.815, 21.781], [4.154, 9.646, 18.286]]}, "structure_after_r2SCAN": {"cell_angstrom": [10.5, 10.5, 31.0], "elements": "Si O O O O Si O Si O O O O O O O O Si O O O O Si Si O Si Si Si Si O O O O O O O O O Si O O O Si Si O O O Si O Si Si Si Si O O Si O O O O O O O Si Si O O Si Si O Si O O O O O O O Hf O O O O O O Hf Hf Hf Hf Hf Hf Hf O O Hf Hf Hf Hf Hf Hf Hf Hf Hf Hf O O O O O Hf O O O Hf O O Hf O O O O O O O O O O O O O Hf O O Hf O O O O O Hf O O O O O O O O O Ta O O Zr O O Ta O Zr Zr O O Ta O O O O O O O O O O O Ta O Ta Zr O O Zr O Zr O Ta", "tags": "000001100110010111111111100010001000000110111110011101001001010011111110221112121112121112222121111112212212211121221112221222122211222211122112111111111111111111111111111111111111111", "positions_angstrom": [[9.438, 1.567, 7.403], [3.667, 6.087, 7.562], [10.252, 8.343, 5.782], [7.912, 2.169, 7.556], [0.241, 3.894, 8.684], [1.74, 6.555, 11.535], [5.528, 4.299, 14.012], [0.986, 3.529, 7.311], [6.335, 0.138, 7.317], [8.09, 6.252, 12.346], [5.2, 0.035, 11.341], [3.45, 8.221, 9.086], [4.907, 9.695, 5.426], [1.352, 2.145, 10.932], [9.073, 8.654, 8.282], [9.453, 9.769, 17.138], [4.831, 6.241, 11.124], [5.798, 2.411, 12.001], [1.29, 5.927, 10.094], [3.93, 9.151, 13.495], [1.682, 8.192, 11.743], [7.247, 7.58, 11.887], [5.716, 5.377, 15.259], [3.316, 6.252, 11.625], [10.435, 5.131, 9.665], [6.342, 1.71, 7.673], [2.511, 9.424, 8.496], [1.383, 8.343, 5.986], [0.773, 5.807, 12.631], [2.467, 2.821, 7.433], [5.47, 8.047, 7.366], [5.261, 2.635, 6.856], [9.167, 0.666, 14.227], [9.355, 0.16, 6.622], [1.267, 4.969, 6.637], [10.402, 2.577, 6.547], [9.43, 6.233, 9.022], [3.481, 10.419, 5.837], [10.253, 1.352, 8.797], [1.845, 10.401, 9.558], [5.214, 6.43, 9.567], [2.72, 5.62, 6.316], [5.033, 3.744, 12.568], [8.857, 3.259, 13.205], [6.133, 1.724, 9.305], [5.648, 7.342, 11.965], [2.832, 2.186, 11.608], [7.583, 8.795, 6.037], [6.082, 9.27, 6.502], [5.336, 1.542, 10.675], [4.468, 0.058, 12.816], [8.965, 7.677, 9.527], [2.229, 6.995, 5.552], [0.014, -0.013, 11.267], [9.071, 9.065, 6.693], [2.196, 9.582, 5.267], [3.098, 0.924, 12.626], [1.453, 8.596, 7.592], [3.56, 4.339, 5.649], [7.556, 7.851, 10.31], [3.37, 10.364, 7.478], [10.022, 8.05, 10.639], [4.518, 7.212, 8.375], [3.714, 2.834, 6.336], [8.695, 7.211, 17.994], [9.701, 4.486, 10.937], [0.226, 8.945, 11.751], [8.835, 2.224, 14.483], [5.45, 4.805, 11.446], [0.672, 0.898, 10.088], [3.827, 2.038, 10.334], [3.457, 1.497, 5.406], [0.515, 9.524, 23.397], [4.02, 1.75, 23.605], [4.113, 5.862, 19.787], [1.972, 4.09, 16.012], [2.27, 0.44, 21.486], [7.518, 0.278, 24.985], [5.836, 3.118, 21.769], [7.514, 9.524, 23.398], [3.524, 0.303, 19.209], [5.631, 0.388, 21.036], [2.3, 3.12, 21.779], [5.766, 6.685, 25.416], [7.444, 4.496, 21.337], [4.018, 0.276, 24.984], [9.251, 1.986, 20.017], [7.526, 9.906, 21.257], [2.256, 6.939, 19.958], [2.266, 8.115, 23.881], [9.267, 2.868, 23.901], [9.265, 4.242, 25.37], [2.268, 1.428, 25.421], [9.184, 7.043, 20.079], [5.767, 8.115, 23.881], [0.525, 9.763, 21.267], [2.266, 1.997, 20.057], [5.922, 1.897, 19.58], [5.733, 7.047, 20.126], [4.087, 4.435, 21.329], [3.92, 9.773, 21.296], [7.516, 5.535, 24.995], [4.016, 5.535, 24.995], [5.728, 8.405, 21.697], [9.266, 6.684, 25.416], [5.765, 9.489, 25.348], [9.477, 5.528, 14.595], [2.264, 4.242, 25.37], [5.768, 2.867, 23.902], [5.702, 8.039, 17.991], [10.215, 4.994, 17.109], [7.557, 8.57, 19.768], [0.516, 5.534, 24.994], [5.742, 5.67, 21.662], [4.015, 4.275, 23.416], [0.518, 0.278, 24.984], [7.711, 0.668, 19.603], [2.556, 9.131, 17.2], [0.605, 8.57, 19.56], [0.516, 4.276, 23.414], [5.766, 4.243, 25.369], [7.517, 4.277, 23.415], [2.244, 8.357, 21.675], [0.517, 1.753, 23.605], [9.27, 9.487, 25.349], [2.265, 6.684, 25.414], [7.419, 5.969, 19.842], [4.017, 6.998, 23.599], [0.516, 6.998, 23.597], [9.267, 8.114, 23.881], [9.189, 5.65, 21.586], [9.206, 3.141, 21.743], [2.269, 2.867, 23.901], [9.268, 1.427, 25.423], [7.516, 6.998, 23.598], [7.519, 1.753, 23.606], [9.472, 2.436, 18.025], [7.127, 10.063, 15.874], [0.475, 4.58, 21.356], [5.77, 1.427, 25.423], [2.268, 9.49, 25.349], [5.339, 2.594, 17.622], [9.317, 8.388, 21.668], [4.012, 9.523, 23.396], [7.166, 5.297, 16.013], [0.418, 6.016, 19.862], [0.549, 3.163, 19.954], [7.399, 8.754, 12.994], [3.692, 3.324, 16.795], [4.558, 9.584, 15.996], [10.454, 7.428, 16.003], [6.179, 8.754, 14.577], [3.98, 2.035, 15.534], [3.398, 3.46, 12.474], [2.811, 8.988, 15.126], [10.081, 2.808, 15.362], [1.466, 6.066, 16.334], [9.542, 9.337, 14.912], [10.064, 8.654, 13.168], [0.548, 0.637, 19.571], [0.417, 2.925, 17.013], [5.509, 6.903, 14.787], [1.096, 1.157, 16.916], [2.249, 6.552, 17.973], [7.416, 2.312, 15.292], [7.96, 7.912, 15.643], [9.332, 0.429, 21.483], [2.349, 2.924, 18.129], [4.124, 2.882, 19.985], [7.47, 3.171, 19.76], [5.58, 0.398, 13.959], [2.614, 7.207, 15.048], [9.471, 5.029, 12.763], [4.546, 4.963, 16.325], [8.879, 6.176, 16.298], [0.766, 9.969, 17.875], [5.852, 0.177, 17.971], [1.136, 9.722, 15.06], [7.618, 8.981, 17.661], [3.951, 8.413, 19.717], [5.912, 1.24, 15.931], [2.29, 5.586, 21.473], [4.351, 9.459, 18.025]]}, "run_times": ["melt and quench of 2 cells with the learned potential PET-MAD, 64 runs (183 atoms): 2,191 to 5,471 s each on 4 vCPUs (AMD EPYC, Intel Xeon).", "r²SCAN relaxation, 128 runs (183 atoms): 156 to 1,100 s each on 16 vCPUs (AMD EPYC, Intel Xeon).", "HSE06 single point, 4 runs (183 atoms): 549 to 808 s each on 16 vCPUs (AMD EPYC)."]}